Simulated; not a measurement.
{"formula": "CrUS3", "space_group": "Pnma", "property": "band gap", "method": {"name": "HSE06, without phonons or spin–orbit coupling", "program": "dft", "known_error": "We have no test on such magnets, and in our tests on four magnetic dioxides of actinides HSE06 missed the measured gap by 0.3 eV on average."}, "notes": ["The least direct gap is taken within one spin.", "HSE06 can open a false gap in a magnetic chalcogenide, pnictide or intermetallic compound of V, Cr, Fe, Co or Ni that is really a metal, or make a real gap far too wide: in one of our tests three times the measured one.", "HSE06 with spin–orbit coupling isn't set up here for magnets.", "Spin–orbit coupling, which is left out, splits a partly filled f shell, and may change this gap markedly.", "Coordinates of k are in the reciprocal axes of the conventional cell.", "The remaining notes are on the crystal's structure and ground state.", "A partly filled 5f shell has several states in r²SCAN, and a calculation can end in one that is up to 0.1 eV per atom above the lowest, with another gap and another ranking of the magnetic orders.", "The ground state's moments on uranium are the spins alone, without the orbital moments that spin–orbit coupling brings. The real moments on uranium, and their order, may be quite different, or they may vanish.", "r²SCAN puts the filled 5f levels of uranium too high and the empty ones too low, which can close a gap, and then makes its magnetic order unreliable.", "Without a U, r²SCAN can turn an insulating sulfide or selenide with moments into a metal, as r²SCAN did GaV₄S₈ in our tests, though most such metals had no gap in HSE06 either.", "r²SCAN can give a metal moments that are too large, or that the real one lacks, and can choose the wrong order."], "values": {"band_gap_eV": 0.35, "gap_type": "indirect", "valence_top_at": "zone-boundary point k = (0, 0.5, 0)", "conduction_bottom_at": "Γ", "least_direct_gap_eV": 0.39, "least_direct_gap_at": "Γ", "band_gap_with_spin_orbit_eV": null}, "structure": {"cell": {"a": 7.094, "b": 8.977, "c": 6.215}, "sites": [["Cr", "4a", 0, 0, 0], ["U", "4c", 0.1134, 0.25, 0.4524], ["S", "4c", 0.464, 0.25, 0.6328], ["S", "8d", 0.1816, 0.5569, 0.6716]], "relaxed_in": "r²SCAN", "starting_structure": "a measured one from the Crystallography Open Database"}, "ground_state": {"method": "r²SCAN", "program": "dft", "energy_above_hull_meV_per_atom": 0, "band_gap_eV": 0.0, "band_gap_with_spin_orbit_eV": 0.0, "magnetic_order": "ferromagnetic"}, "notes_on_the_results": {"notes": ["Both edges belong to the majority spin."]}, "run_times": {"this_property": ["HSE06 single point with band energies, 4 runs (20 atoms, 54 k-points, spin-polarised): from 6.2 min (bands at 1 k-point) to 32 min (bands at 14 k-points) on 32 vCPUs (AMD EPYC), summing to 63 min.", "PBEsol+U single point, 2 runs (20 atoms, 8 k-points, spin-polarised): 21 to 73 s each on 4 vCPUs (AMD EPYC).", "PBEsol+U search for the lowest filling of the orbitals (20 atoms, 8 k-points, spin-polarised, light settings): 12 min on 4 vCPUs (AMD EPYC).", "Together these used 35 vCPU-hours."]}}